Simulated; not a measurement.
{"material": "amorphous SiO₂/largely crystalline HfO₂ with an oxide layer of 75% B and 25% Ga", "family": "dipole layers between amorphous silica and largely crystalline hafnia", "design": {"dopant": "B", "codopant": "Ga", "share": 25}, "added_cations_1e14_per_cm2": {"B": 5.44, "Ga": 1.81}, "method": "Learned potentials made this structure. NEP89 quenched the two films, and PET-MAD relaxed them, and then, with every mass set to 25 u, melted the middle of the stack at 5000 K, held it at 3200 K for 4.5 ps, cooled it to 1400 K in 9 ps and then to 100 K, and relaxed it. r²SCAN at 500 eV (PAW, Γ point, dipole correction) then relaxed it for up to 12 steps, towards 0.12 eV/Å. Atoms tagged 0 stayed where the potentials put them, and those tagged 2 moved as one body. The undoped stacks' and crystalline oxides' values were calculated beforehand in the DFT code, with the same PAW files. A threshold shift is the vacuum step of a blank, which is the same stack with a layer of HfO₂, less this stack's.", "check_against_measurements": "This method missed its check: for six elements, differences between mean shifts were 0.32 V off, where 0.25 was allowed and predicting no change gives 0.44. That supports a large change's direction, and not its size. The other quantities are unchecked. No measured shift was compared for B. No measured shift was compared for Ga.", "limits": "There is no silicon channel, gate metal or fixed charge, and the layer was put at the interface by hand. The potentials have no explicit long-range electrostatics. PET-MAD's energies favour large dipoles more than r²SCAN's do, so it probably exaggerates differences between layers. The slab's free faces can set its gap. The melt's height is fixed by an assumed volume for each oxide, which the added thickness mostly repeats.", "note": "This is one small glass. Its step scatters from glass to glass by 0.6 to 1.2 V, depending on the layer, so only the mean of many is a prediction. A state's shares are as the DFT code divides it among the atoms, and another division would give other shares.", "zero_of_the_shifts": "The blank only adds HfO₂ to HfO₂, which should shift nothing, yet its vacuum step lies 0.26 ± 0.05 V from that of the stack with no layer, for an unknown cause. So the zero of these shifts is unsure by about that much, and those from the blank were mostly more negative than the measured ones.", "threshold_shift_of_all_cells_V": {"mean": 0.026, "standard_error": 0.08, "cells": 128, "mean_from_the_stack_with_no_layer": 0.29}, "r2SCAN": {"vacuum_step_hafnia_less_silica_eV": -0.574, "slab_gap_eV": 4.022, "highest_filled_state_shares": {"Si": 0.0, "O": 0.96, "Hf": 0.04, "B": 0.0, "Ga": 0.0}, "lowest_empty_state_shares": {"Si": 0.04, "O": 0.42, "Hf": 0.5, "B": 0.03, "Ga": 0.02}, "threshold_shift_V": -0.953, "largest_force_left_eV_per_angstrom": 0.076, "dopants": {"B": {"effective_coordination_number": 2.97, "oxygen_bond_angstrom": 1.374, "share_of_its_oxygens_on_Si": 0.17, "share_of_its_oxygens_on_Hf": 0.72}, "Ga": {"effective_coordination_number": 3.88, "oxygen_bond_angstrom": 1.861, "share_of_its_oxygens_on_Si": 0.38, "share_of_its_oxygens_on_Hf": 0.5}}, "Si_O_Si_bridges": 44, "oxygens_on_one_Si": 8, "O_O_bonds": 0}, "structure_from_the_learned_potentials": {"cell_angstrom": [10.5, 10.5, 29.0], "elements": "Si Si O O Si O Si O Si Si O O O O O O Si O O Si O O Si O O O O O Si O O O O Si O O Si Si O O Si O Si Si O O Si Si O O O O O O Si O O O O O O O Si O O Si O Si Si O O Si O O O Hf Hf O Hf Hf O Hf Hf O O O O O O Hf O O O O O O O O O Hf Hf O O O Hf Hf O O O Hf O O O O Hf O Hf O O Hf Hf O Hf Hf Hf Hf O O O O O Hf O Hf O O O O O Hf O O O Hf B O O O O B O O B B O O Ga O Ga B O O B O", "tags": "10101111000111100010000110110000000110011110001110101001110001100001000111221222111212212211122122212112111212222121112212112121112222112121112211111111111111111111", "positions_angstrom": [[2.802, 2.809, 13.779], [3.743, 7.962, 6.373], [9.498, 7.66, 13.299], [6.683, 7.696, 8.268], [9.175, 6.105, 13.51], [1.245, 7.804, 9.692], [6.497, 9.866, 12.392], [2.715, 5.614, 9.434], [7.82, 4.75, 7.426], [2.595, 2.684, 7.703], [5.491, 1.182, 6.54], [2.595, 1.463, 12.954], [5.05, 5.895, 12.56], [1.023, 1.055, 10.919], [6.009, 10.13, 10.852], [7.615, 5.301, 8.945], [2.109, 6.927, 8.683], [10.08, 1.79, 8.539], [6.509, 6.847, 10.698], [6.416, 6.373, 9.153], [4.412, 10.348, 8.502], [3.906, 3.559, 8.022], [4.159, 0.345, 6.965], [8.12, 9.891, 12.526], [6.082, 8.321, 12.888], [9.396, 4.462, 7.263], [2.733, 8.226, 19.247], [3.893, 1.1, 10.683], [6.806, 7.455, 6.657], [1.114, 6.364, 7.551], [6.284, 1.548, 9.036], [2.072, 2.208, 9.139], [2.573, 7.153, 5.521], [4.028, 4.717, 9.143], [5.128, 5.672, 8.49], [0.06, 3.565, 10.382], [10.12, 7.699, 9.73], [6.64, 1.864, 7.471], [7.368, 5.939, 6.401], [3.53, 3.919, 12.874], [9.599, 4.741, 10.969], [1.376, 3.396, 14.172], [9.489, 9.045, 12.489], [9.496, 8.738, 6.729], [3.752, 9.564, 6.073], [1.523, 3.654, 7.029], [2.537, 0.693, 11.533], [0.594, 2.148, 9.775], [4.608, 4.156, 10.519], [0.493, 5.216, 5.333], [7.555, 6.093, 13.148], [6.892, 3.44, 7.194], [10.026, 5.21, 12.456], [9.544, 8.254, 8.29], [1.056, 6.641, 5.959], [9.716, 6.15, 10.105], [9.738, 8.727, 10.925], [8.115, 4.068, 11.234], [3.296, 7.754, 7.938], [2.926, 1.389, 6.812], [8.011, 1.134, 7.073], [0.069, 9.883, 13.414], [4.839, 4.354, 12.094], [10.473, 7.84, 5.776], [5.292, 7.533, 6.041], [9.605, 1.288, 7.045], [10.063, 10.273, 6.663], [5.158, 0.552, 9.789], [0.107, 3.94, 6.325], [7.954, 8.522, 6.186], [10.096, 2.412, 5.937], [6.35, 6.809, 12.309], [2.839, 0.329, 18.654], [0.053, 1.919, 15.688], [1.886, 4.04, 21.85], [8.606, 0.539, 23.232], [4.547, 7.559, 19.583], [4.604, 7.545, 21.656], [3.359, 0.542, 23.241], [6.02, 2.291, 22.131], [1.776, 9.714, 15.367], [10.323, 10.285, 15.569], [0.433, 4.22, 15.624], [9.857, 4.044, 21.645], [0.726, 2.286, 19.898], [9.856, 0.542, 21.649], [4.655, 2.295, 23.608], [2.083, 7.379, 13.631], [4.605, 0.545, 21.653], [0.773, 5.792, 22.131], [8.345, 1.133, 15.578], [8.569, 1.23, 18.651], [0.451, 10.33, 17.54], [9.854, 7.543, 21.646], [1.885, 7.543, 21.851], [5.396, 9.359, 19.853], [9.903, 2.294, 23.605], [7.463, 9.292, 23.655], [7.463, 5.787, 23.66], [0.554, 7.45, 19.058], [6.02, 9.292, 22.133], [6.451, 9.746, 16.138], [1.657, 7.366, 17.312], [2.212, 2.292, 23.667], [7.239, 2.291, 17.582], [10.259, 0.61, 19.37], [3.481, 2.777, 19.411], [2.214, 9.292, 23.666], [0.363, 9.264, 19.978], [3.358, 7.542, 23.243], [7.135, 0.541, 21.84], [4.605, 4.049, 21.656], [1.885, 0.542, 21.853], [4.84, 7.04, 17.596], [0.772, 2.291, 22.135], [5.903, 2.22, 20.019], [5.108, 4.098, 19.51], [2.03, 5.619, 15.249], [9.904, 9.288, 23.606], [8.609, 7.538, 23.232], [5.676, 7.878, 16.016], [7.462, 2.289, 23.654], [3.187, 5.784, 16.972], [2.349, 9.387, 17.43], [0.771, 9.291, 22.134], [1.822, 3.934, 19.354], [7.135, 4.042, 21.841], [1.474, 4.321, 17.408], [6.587, 3.937, 18.222], [3.81, 2.465, 15.014], [7.132, 7.539, 21.848], [3.358, 4.041, 23.242], [9.904, 5.789, 23.602], [8.608, 4.039, 23.23], [8.854, 3.274, 16.53], [4.291, 9.513, 16.741], [4.655, 5.792, 23.617], [9.389, 7.39, 17.975], [2.212, 5.792, 23.662], [4.497, 0.77, 19.562], [9.608, 5.527, 14.946], [3.421, 5.324, 18.992], [4.657, 9.294, 23.612], [6.018, 5.789, 22.139], [7.52, 3.423, 12.295], [5.579, 0.868, 17.696], [2.608, 9.647, 11.974], [5.755, 5.921, 20.076], [8.154, 2.678, 13.234], [2.652, 6.681, 14.596], [7.476, 7.267, 16.457], [6.132, 3.462, 12.472], [5.442, 10.293, 16.842], [8.721, 7.764, 16.828], [3.895, 6.971, 15.224], [5.971, 0.462, 13.443], [1.889, 9.167, 13.548], [4.411, 4.252, 16.455], [6.972, 1.719, 14.278], [9.241, 2.153, 15.893], [0.863, 5.691, 19.948], [6.075, 2.651, 15.686], [4.754, 3.161, 15.724], [9.284, 8.724, 16.01]]}, "structure_after_r2SCAN": {"cell_angstrom": [10.5, 10.5, 29.0], "elements": "Si Si O O Si O Si O Si Si O O O O O O Si O O Si O O Si O O O O O Si O O O O Si O O Si Si O O Si O Si Si O O Si Si O O O O O O Si O O O O O O O Si O O Si O Si Si O O Si O O O Hf Hf O Hf Hf O Hf Hf O O O O O O Hf O O O O O O O O O Hf Hf O O O Hf Hf O O O Hf O O O O Hf O Hf O O Hf Hf O Hf Hf Hf Hf O O O O O Hf O Hf O O O O O Hf O O O Hf B O O O O B O O B B O O Ga O Ga B O O B O", "tags": "10101111000111100010000110110000000110011110001110101001110001100001000111221222111212212211122122212112111212222121112212112121112222112121112211111111111111111111", "positions_angstrom": [[2.689, 2.833, 13.716], [3.743, 7.962, 6.373], [9.41, 7.66, 13.139], [6.683, 7.696, 8.268], [9.074, 6.132, 13.455], [1.236, 7.794, 9.697], [6.383, 9.869, 12.373], [2.715, 5.612, 9.428], [7.82, 4.75, 7.426], [2.595, 2.684, 7.703], [5.491, 1.182, 6.54], [2.663, 1.428, 12.96], [4.952, 5.905, 12.508], [1.033, 1.105, 10.938], [5.927, 10.08, 10.823], [7.615, 5.301, 8.945], [2.109, 6.927, 8.683], [10.08, 1.79, 8.539], [6.473, 6.874, 10.692], [6.416, 6.373, 9.153], [4.412, 10.348, 8.502], [3.906, 3.559, 8.022], [4.159, 0.345, 6.965], [7.997, 9.865, 12.466], [5.954, 8.322, 12.913], [9.396, 4.462, 7.263], [2.519, 8.384, 18.93], [3.903, 1.166, 10.658], [6.806, 7.455, 6.657], [1.114, 6.364, 7.551], [6.284, 1.548, 9.036], [2.072, 2.208, 9.139], [2.573, 7.153, 5.521], [4.028, 4.717, 9.143], [5.128, 5.672, 8.49], [0.025, 3.576, 10.357], [10.11, 7.686, 9.71], [6.64, 1.864, 7.471], [7.368, 5.939, 6.401], [3.43, 3.919, 12.79], [9.546, 4.732, 10.947], [1.198, 3.32, 13.971], [9.378, 9.055, 12.366], [9.496, 8.738, 6.729], [3.752, 9.564, 6.073], [1.523, 3.654, 7.029], [2.558, 0.722, 11.51], [0.591, 2.164, 9.777], [4.614, 4.131, 10.496], [0.493, 5.216, 5.333], [7.454, 6.1, 13.116], [6.892, 3.44, 7.194], [9.925, 5.181, 12.45], [9.544, 8.254, 8.29], [1.056, 6.641, 5.959], [9.703, 6.149, 10.102], [9.646, 8.77, 10.81], [8.053, 4.057, 11.185], [3.296, 7.754, 7.938], [2.926, 1.389, 6.812], [8.011, 1.134, 7.073], [-0.029, 9.922, 13.21], [4.77, 4.353, 12.072], [10.473, 7.84, 5.776], [5.292, 7.533, 6.041], [9.605, 1.288, 7.045], [10.063, 10.273, 6.663], [5.144, 0.566, 9.778], [0.107, 3.94, 6.325], [7.954, 8.522, 6.186], [10.096, 2.412, 5.937], [6.256, 6.818, 12.29], [2.608, 0.505, 18.315], [-0.09, 1.973, 15.627], [1.67, 4.2, 21.518], [8.39, 0.699, 22.9], [4.34, 7.714, 19.281], [4.388, 7.705, 21.325], [3.143, 0.701, 22.91], [5.804, 2.45, 21.8], [1.609, 9.765, 15.136], [10.128, 10.34, 15.342], [0.286, 4.195, 15.445], [9.641, 4.203, 21.314], [0.548, 2.444, 19.598], [9.64, 0.702, 21.318], [4.439, 2.454, 23.276], [1.898, 7.364, 13.398], [4.389, 0.705, 21.322], [0.557, 5.951, 21.8], [8.219, 1.155, 15.444], [8.441, 1.306, 18.445], [0.251, 10.305, 17.277], [9.638, 7.702, 21.315], [1.669, 7.703, 21.52], [5.173, 9.512, 19.537], [9.687, 2.454, 23.274], [7.247, 9.452, 23.324], [7.246, 5.947, 23.329], [0.33, 7.592, 18.763], [5.804, 9.451, 21.802], [6.327, 9.779, 15.986], [1.485, 7.415, 17.018], [1.996, 2.451, 23.335], [7.046, 2.413, 17.547], [10.147, 0.732, 19.094], [3.307, 2.921, 19.177], [1.998, 9.452, 23.334], [0.182, 9.39, 19.699], [3.142, 7.701, 22.912], [6.919, 0.701, 21.508], [4.389, 4.208, 21.324], [1.669, 0.701, 21.522], [4.643, 7.163, 17.302], [0.556, 2.451, 21.804], [5.757, 2.366, 19.588], [4.938, 4.302, 19.052], [1.939, 5.549, 14.971], [9.688, 9.447, 23.274], [8.393, 7.698, 22.901], [5.508, 7.954, 15.713], [7.246, 2.449, 23.323], [2.947, 5.932, 16.754], [2.197, 9.5, 17.151], [0.555, 9.45, 21.803], [1.656, 4.088, 19.143], [6.919, 4.201, 21.51], [1.309, 4.413, 17.179], [6.637, 4.175, 18.055], [3.612, 2.662, 15.041], [6.916, 7.699, 21.516], [3.142, 4.201, 22.911], [9.688, 5.948, 23.271], [8.392, 4.198, 22.899], [8.676, 3.326, 16.382], [4.114, 9.626, 16.404], [4.439, 5.952, 23.286], [9.172, 7.493, 17.682], [1.996, 5.952, 23.331], [4.26, 0.952, 19.244], [9.499, 5.606, 14.903], [3.188, 5.533, 18.772], [4.441, 9.454, 23.28], [5.802, 5.949, 21.807], [7.459, 3.422, 12.252], [5.377, 0.952, 17.432], [2.617, 9.659, 11.868], [5.546, 6.08, 19.744], [8.079, 2.645, 13.166], [2.513, 6.643, 14.321], [7.288, 7.298, 16.129], [6.074, 3.496, 12.478], [5.28, 10.36, 16.602], [8.518, 7.822, 16.52], [3.738, 6.968, 14.954], [5.855, 0.501, 13.374], [1.766, 9.163, 13.373], [4.302, 4.233, 16.678], [6.83, 1.781, 14.226], [9.081, 2.188, 15.807], [0.64, 5.85, 19.64], [5.925, 2.764, 15.6], [4.612, 3.248, 15.769], [9.081, 8.77, 15.688]]}, "run_times": ["melt and quench of 2 cells with the learned potential PET-MAD, 64 runs (164 atoms): 2,203 to 5,410 s each on 4 vCPUs (AMD EPYC, Intel Xeon).", "r²SCAN relaxation, 128 runs (164 atoms): 99 to 746 s each on 16 vCPUs (AMD EPYC, Intel Xeon).", "HSE06 single point, 4 runs (164 atoms): 382 to 985 s each on 16 vCPUs (AMD EPYC, Intel Xeon)."]}